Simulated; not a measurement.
{"material": "amorphous Sb₃₄Ge₂₈Te₃₈", "family": "selector and phase-change alloys", "design": {"base": "Sb", "second": "Te", "second_percent": 38, "third": "Ge", "third_percent": 28, "fourth": null, "fourth_percent": 0}, "nominal_atomic_percent": {"Ge": 28.0, "Sb": 34.0, "Te": 38.0}, "method": "A learned potential (a NEP) cooled 6 melts of about 100 atoms (starting temperature 1200 K) at 0.7 to 2.1 K/ps, under 0.3 GPa, and another, PET-MAD, annealed them. r²SCAN+rVV10 then relaxed each glass's atoms and volume at 0 K. The melts were cooled under a load, which was chosen to bring six trial glasses near their measured densities. So fast a quench leaves more disorder than a real glass has, and the composition may really crystallise or unmix. The cells were relaxed in r²SCAN+rVV10 at one k-point, without spin, first by VASP and then more tightly by our DFT code, which moved a cell's atoms by up to 1.03 Å. The density, the neighbours, the spectrum and HSE06's levels are our DFT code's, of the cells as it left them. The moduli, the formation energy and any dielectric constant are VASP's, of the cells as VASP had left them. A cell counts as relaxed if no force is over 0.15 eV/Å. A learned potential proposes how the ions follow a strain or a field, and directions in which it slides are pinned. That can leave one cell's modulus a fifth too high. The moduli are Voigt's averages, an upper bound. Neighbours are counted within 0.4 Å of the sum of their covalent radii but not across four-membered rings, and their means are over the atoms. The mean bond length averages each kind of bond's median. The formation energy is from the elements' crystals and molecules, whose runs had their own cutoff and k-meshes, with no correction. The electrons' responses are plain r²SCAN's. The spectrum is our DFT code's, of independent electrons on a 2×2×2 mesh, with the empty bands raised by HSE06's shift. Tauc's line is fitted where α is 100,000 to 400,000 per cm. The index is at 1550 nm, from that spectrum alone. The index leaves out the defects' absorption, below the Tauc gap or under 0.25 eV in r²SCAN. A nearly gapless cell's index can be a fifth from the others'. In plain r²SCAN the mean gap of the cells is 0.35 eV at Γ, but 0.13 eV on the spectrum's mesh, so a gap at Γ can overstate a cell's band gap.", "check_against_measurements": {"summary": "Against measurements on chalcogenide films and glasses, this method's mean error, and its root-mean-square error in a change, were: density 3% low and 4% (32 cases, and 1 with no value); Young's modulus 14% low and 20% (32 cases); index 7% high and 11% (18 cases); dielectric constant κ 4% high and 24% (8 cases, and 2 with no value); Tauc gap 22% low and 29% (27 cases). Over amorphous materials of all sorts, they were 1% high and 2% for 50 bond lengths, and 1% high and 13% for 53 coordination numbers. Between like materials the Tauc gap did no better than predicting no change. There were too few cases to judge dielectric constant κ. No formation energy or thermal conductivity was compared. The check didn't have our DFT code's relaxation, spectra and levels, so the errors with those are untested.", "properties": {"density": {"bar": "met", "least_change_taken_as_resolved": "10%"}, "Young's modulus": {"bar": "missed, with an error in a change of 20%, against a bar of 13% and 44% for predicting no change", "least_change_taken_as_resolved": "22%"}, "refractive index": {"bar": "missed, with an error in a change of 11%, against a bar of 3.5% and 22% for predicting no change", "least_change_taken_as_resolved": "13%"}, "mean bond length": {"bar": "missed, with an error in a change of 2.7% among films, against a bar of 2% and 22% for predicting no change", "least_change_taken_as_resolved": "4%"}, "mean coordination number": {"bar": "missed, with an error in a change of 13% (15% among films), against a bar of 10% and 69% for predicting no change", "least_change_taken_as_resolved": "17%"}}, "failed": {"Tauc gap, between like materials": "an error in a change of 29%, against a bar of 9% and 24% for predicting no change"}}, "density_g_per_cm3": {"mean": 5.77, "standard_error": 0.041, "cells": 6}, "youngs_modulus_gpa": null, "refractive_index": null, "tauc_gap_ev": {"mean": 0.347, "standard_error": 0.042, "cells": 6}, "mean_coordination": {"mean": 2.987, "standard_error": 0.014, "cells": 6}, "mean_bond_length_angstrom": {"mean": 2.755, "standard_error": 0.004, "cells": 6}, "formation_energy_ev_per_atom": {"mean": 0.074, "standard_error": 0.002, "cells": 6}, "reuss_lower_bound_on_youngs_modulus_gpa": null, "neighbours": {"Ge": {"Ge": {"number": 1.048, "median_distance_angstrom": 2.486}, "Sb": {"number": 0.899, "median_distance_angstrom": 2.704}, "Te": {"number": 1.738, "median_distance_angstrom": 2.686}}, "Sb": {"Ge": {"number": 0.74, "median_distance_angstrom": 2.704}, "Sb": {"number": 1.333, "median_distance_angstrom": 2.916}, "Te": {"number": 1.108, "median_distance_angstrom": 2.886}}, "Te": {"Ge": {"number": 1.281, "median_distance_angstrom": 2.686}, "Sb": {"number": 0.991, "median_distance_angstrom": 2.886}, "Te": {"number": 0.026, "median_distance_angstrom": 2.87}}}, "spectrum": {"note": "Near and below the gap it includes the defect states that so fast a quench leaves. There one cell's transition can dominate, and so coarse a mesh can exaggerate it. Points that those lowest transitions dominate are left out.", "photon_energy_ev": [0.8, 1.3, 1.8, 2.3, 2.8, 3.3], "epsilon_2": [11.996, 16.645, 19.669, 21.378, 20.677, 18.377]}, "each_cells_hse06_gap_between_levels_at_gamma_ev": [0.659, 0.394, 0.717, 0.417, 0.391, 0.502], "hse06_shift_of_the_spectrum_ev": 0.224, "each_cells_refractive_index": [null, 5.908, 4.957, 5.352, 5.194, 5.188], "notes_on_the_results": {"why_null": "Values of refractive_index and each_cells_refractive_index that aren't known to be sound are left out. Values of youngs_modulus_gpa and reuss_lower_bound_on_youngs_modulus_gpa that aren't known to be sound are left out.", "remarks": ["1 of the 6 melts showed Bragg peaks at first, and ended amorphous only when cooled again, faster.", "Cell 1 gave no response to a field. As VASP had left it, its gap in r²SCAN is under 0.25 eV on the spectrum's finer mesh, which is too narrow for a finite field, and its response is left out.", "Cell 2 gave no response to a field. As VASP had left it, its gap in r²SCAN is under 0.25 eV, which is too narrow for a finite field.", "Cell 4 gave no response to a field. As VASP had left it, its gap in r²SCAN is under 0.25 eV, which is too narrow for a finite field.", "HSE06's highest filled and lowest empty levels at Γ may be a defect's.", "HSE06's shift is how much further apart it puts the six levels on each side of the gap, on average, than r²SCAN does.", "Tauc's line is fitted to the cells' mean r²SCAN spectrum of independent electrons, raised by HSE06's shift, where α is 100,000 to 400,000 cm⁻¹.", "The cells that have a spectrum have a mean density of 5.770 g/cm³."]}, "run_times": ["melt and quench on a learned NEP in LAMMPS, and an anneal on PET-MAD-S 1.6, 6 runs (100 atoms): 755 to 1,172 s each on 4 vCPUs (AMD EPYC, Intel Xeon).", "r²SCAN+rVV10 relaxation in our DFT code, 6 runs (100 atoms): 61 to 217 s each on 8 vCPUs (AMD EPYC).", "r²SCAN optical spectrum and HSE06 levels in our DFT code, 6 runs (100 atoms): 117 to 164 s each on 16 vCPUs (AMD EPYC, Intel Xeon)."]}